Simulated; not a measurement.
{"formula": "CaAgGa", "space_group": "C2/m", "property": "Bader charges", "method": {"name": "r²SCAN, with Bader's analysis of the density", "program": "our DFT code", "known_error": "In our tests on over 100 crystals, our DFT code's and VASP's mean charges of an element differed by 0.01 e in the median, and by about 0.3 e at most, in perchlorates, where our DFT code's match a calculation with all the electrons."}, "notes": ["A Bader charge is not an oxidation state: in a salt it's usually smaller, and in an alloy it also counts how the atoms share the space.", "Our own script averages the atoms' charges, and gives any maximum of the density on a bond between two like atoms of a non-metal or metalloid to those atoms.", "Electrons between the atoms, as in an electride, count as an atom's unless the density has a maximum there."], "caution": "The crystal's structure or ground state is in some doubt; see the notes after the results.", "values": {"mean_charges_e": {"Ca": 1.39, "Ag": -0.83, "Ga": -0.56}, "mean_basin_volumes_Å3": {"Ca": 14.6, "Ag": 27.0, "Ga": 24.4}}, "structure": {"cell": {"a": 10.449, "b": 4.667, "c": 7.442, "beta": 133.27}, "sites": [["Ca", "4i", 0.0481, 0, 0.3031], ["Ag", "4i", 0.3255, 0, 0.2583], ["Ga", "4i", 0.3402, 0, 0.8892]], "relaxed_in": "r²SCAN", "starting_structure": "a calculated one from the Open Quantum Materials Database"}, "ground_state": {"method": "r²SCAN", "program": "our DFT code", "energy_above_hull_meV_per_atom": 24, "magnetic_order": "none"}, "notes_on_the_results": {"notes": ["The remaining notes are on the crystal's structure and ground state.", "The crystal lies 24 meV per atom above another structure of this formula, one built by analogy with a form of CeAgGa, in space group Imm2."]}, "run_times": {"this_property": ["Our DFT code, r²SCAN single point with Bader charges (6 atoms, 768 k-points): 36 s on 4 vCPUs (AMD EPYC)."]}}